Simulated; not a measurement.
{"formula": "HfZr2", "space_group": "P-62m", "property": "Bader charges", "method": {"name": "r²SCAN, with Bader's analysis of the density", "program": "our DFT code", "known_error": "In our tests on over 100 crystals, our DFT code's and VASP's mean charges of an element differed by 0.01 e in the median, and by about 0.3 e at most, in perchlorates, where our DFT code's match a calculation with all the electrons."}, "notes": ["Sites are numbered by element in the order of the structure's list, and are given only where an element's atoms differ by 0.05 e or more.", "A Bader charge is not an oxidation state: in a salt it's usually smaller, and in an alloy it also counts how the atoms share the space.", "Our own script averages the atoms' charges, and gives any maximum of the density on a bond between two like atoms of a non-metal or metalloid to those atoms.", "Electrons between the atoms, as in an electride, count as an atom's unless the density has a maximum there.", "The values leave out spin–orbit coupling."], "values": {"mean_charges_e": {"Hf": -0.43, "Zr": 0.24}, "charges_of_unlike_sites_e": {"Zr1": 0.32, "Zr2": 0.21}, "mean_basin_volumes_Å3": {"Hf": 25.7, "Zr": 21.7}, "electrons_outside_the_atoms_per_formula_unit": 0.05}, "structure": {"cell": {"a": 5.596, "c": 5.113}, "sites": [["Hf", "2c", "1/3", "2/3", 0], ["Zr", "1a", 0, 0, 0], ["Zr", "3g", 0.3368, 0, 0.5]], "relaxed_in": "r²SCAN", "starting_structure": "a calculated one from the Open Quantum Materials Database"}, "ground_state": {"method": "r²SCAN", "program": "our DFT code", "energy_above_hull_meV_per_atom": 41, "magnetic_order": "none"}, "notes_on_the_results": {"notes": ["The density has maxima away from the nuclei, whose 0.05 electrons per formula unit belong to no atom.", "The remaining notes are on the crystal's structure and ground state.", "The crystal lies 41 meV per atom above another structure of this formula, one from OQMD in space group P6/mmm."]}, "run_times": {"this_property": ["Our DFT code, r²SCAN single point with Bader charges (6 atoms, 810 k-points): 60 s on 4 vCPUs (AMD EPYC)."]}}